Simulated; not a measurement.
{"reaction": "Al(NEtMe)3 → Al(NHMe)(NEtMe)2 + C2H4", "what": "Loss of an alkene from NEtMe in tris(ethylmethylamido)aluminium, in the gas", "ligands": {"NEtMe": "ethylmethylamido", "NHMe": "methylamido"}, "about": "Each species is calculated as one uncharged molecule in vacuum, in its lowest form found, whatever its form in a real solid, liquid or vapour. Molecules are chosen to fill series, and some have never been made.", "series": ["Loss of an alkene from NEtMe in M(NEtMe)3, in the gas", "Loss of an alkene from X in AlX3, in the gas", "Loss of an alkene from NEtMe in Al(NEtMe)Z2, in the gas"], "method": {"program": "The DFT code, in Gaussian basis sets, with all electrons and scalar relativity (X2C).", "structures": "Shapes, conformers and spins were searched with the learned potential OrbMol-v2. The lowest few of each spin were then relaxed in PBE0-D3(BJ), which also gave the harmonic vibrations. That used x2c-TZVPPall on C and H, and the energies' basis on other atoms.", "energies": "Single points on those structures, each with a search for lower electronic states, in x2c-TZVPPall (quadruple zeta from K on) with added diffuse functions, and with no counterpoise correction. Open shells are unrestricted, and so is a singlet where that lowers it. Each species has the spin that is lowest in ωB97M-V, which is the main method. ωB97M(2) is a double hybrid.", "CCSD(T)": "On restricted Hartree–Fock orbitals, in x2c-TZVPPall, plus MP2's change on going to x2c-QZVPPall with added diffuse functions. Hf to Hg instead have cc-pwCVTZ-PP and cc-pwCVQZ-PP, with core potentials. The valence is correlated, with any shells just under it, and the rest is frozen. It isn't extrapolated to a complete basis.", "thermal_terms": "An ideal gas at 1 bar, of rigid rotors with PBE0-D3(BJ)'s unscaled harmonic vibrations. The entropy of modes under about 100 cm⁻¹ is damped by Grimme's formula. Only one conformer counts, so entropies and free energies of floppy molecules are rough. All the methods share these terms, and the spin–orbit shift.", "charges_and_bond_orders": "Intrinsic charges and spin populations come from the DFT code's own form of intrinsic atomic orbitals, and bond orders are Wiberg–Mayer indices in similar orbitals.", "spin_orbit_coupling": "Only degenerate radicals' first-order lowering is counted, from their PBE0 orbitals, or for a free atom from the DFT code's built-in PBE atom."}, "check_against_measurements": "This kind of step is unchecked, as the check had no such case. On 16 measured enthalpies of reductive elimination (of H2, CH4, SiH4 or a halogen, mostly from groups 13 and 14), ωB97M-V is off by a mean of 11 kJ/mol (3.7%), and passes the marks that were set beforehand.", "check_of_the_search": "Of 139 random reactions that were searched again, with 2.5 times the effort and other random starts, 0 of 263 species and 2 of 32 saddles came out over 4 kJ/mol lower. The largest fall in a barrier was 41 kJ/mol (13%). The reaction enthalpies moved by a mean of 0.1 kJ/mol (0.04%). That leaves out 1 whose repeat hadn't ended.", "products_less_reactants": {"enthalpy_at_298_K_kJ_per_mol": {"ωB97M-V": 76.3, "PBE0-D3(BJ)": 89.9, "r²SCAN-D4": 81.2, "ωB97M(2)": 78.3, "CCSD(T)": 72.8}, "agreement": "The 5 values agree on its sign. They span 17 kJ/mol, or 22% of ωB97M-V's.", "its_parts_kJ_per_mol": {"ωB97M-V electronic energy": 86.6, "spin–orbit shift": 0.0, "PBE0-D3(BJ) zero-point energy": -14.0, "heating to 298 K": 3.6}, "PBE0-D3(BJ)_entropy_at_298_K_J_per_mol_K": 172, "ωB97M-V_Gibbs_energy_at_1_bar_kJ_per_mol": {"298 K": 25, "500 K": -11, "700 K": -47}, "D3(BJ)_dispersion's_part_of_PBE0's_value_kJ_per_mol": 13.7}, "barrier": {"path": "One step, in the reactant's spin, in which a hydrogen moves from the alkyl group's second carbon to the ligand's donor atom, whose bond to that group breaks. No other mechanism was searched, and one may be faster.", "search": "It's the lowest found in 48 tries with the learned potential OrbMol-v2, refined in PBE0-D3(BJ). Only the potential's own saddle, which lies close by, was followed downhill to both sides.", "check_against_measurements": "This kind of step is unchecked, as the check had no such case. A check on 9 measured activation energies (of β-hydride elimination from alkyls of B, Al and Ga, and of the decay of SiH4, Si2H6 and GeH4) missed its marks, as only 5 gave a saddle in PBE0. With ωB97M-V added for such saddles, 9 of the same cases give one, and ωB97M-V is off by a mean of 10 kJ/mol (6.3%), and most on Si2H6, whose saddle lies under its products. Its changes between like molecules are 83% off, and too few are clear for a verdict.", "from_the_separate_reactants_to_the_saddle_without_tunnelling": {"enthalpy_at_298_K_kJ_per_mol": {"ωB97M-V": 282.9, "PBE0-D3(BJ)": 276.3, "r²SCAN-D4": 271.8, "ωB97M(2)": 283.8, "CCSD(T)": 282.8}, "agreement": "The 5 values agree on its sign. They span 12 kJ/mol, or 4% of ωB97M-V's.", "its_parts_kJ_per_mol": {"ωB97M-V electronic energy": 298.7, "spin–orbit shift": 0.0, "PBE0-D3(BJ) zero-point energy": -15.8, "heating to 298 K": 0.1}, "PBE0-D3(BJ)_entropy_at_298_K_J_per_mol_K": 3, "ωB97M-V_Gibbs_energy_at_1_bar_kJ_per_mol": {"298 K": 282, "500 K": 282, "700 K": 282}, "D3(BJ)_dispersion's_part_of_PBE0's_value_kJ_per_mol": -1.4}, "saddle_in_PBE0-D3(BJ)": {"imaginary_wavenumber_cm⁻¹": 858, "breaking": [{"bond": "C–H", "length_Å": 1.74, "order": 0.27}, {"bond": "N–C", "length_Å": 1.563, "order": 0.85}], "forming": [{"bond": "N–H", "length_Å": 1.132, "order": 0.57}], "moving_hydrogen's_intrinsic_charge_e": 0.28, "centre's_intrinsic_charge_e": 1.2, "atoms_Å": "Al 0.000 0.000 0.000; C -3.375 -1.753 0.515; C -2.853 -0.640 -0.320; N -1.384 -1.104 -0.582; C -1.253 -1.801 -1.868; H -3.691 -1.461 1.514; H -1.677 -1.902 0.167; H -4.122 -2.382 0.035; H -2.793 0.329 0.186; H -3.309 -0.484 -1.302; H -0.271 -2.268 -1.955; H -1.392 -1.115 -2.704; H -2.017 -2.583 -1.913; C 2.977 0.091 2.453; C 2.642 -0.223 1.003; N 1.340 -0.828 0.801; C 1.256 -2.187 1.290; H 2.998 -0.810 3.066; H 3.960 0.562 2.525; H 2.238 0.772 2.882; H 2.699 0.698 0.416; H 3.416 -0.890 0.593; H 2.027 -2.820 0.831; H 0.283 -2.627 1.062; H 1.382 -2.250 2.376; C 1.710 3.455 -0.313; C 0.660 2.718 0.504; N -0.115 1.748 -0.243; C -1.027 2.344 -1.192; H 2.420 2.754 -0.757; H 2.266 4.152 0.317; H 1.260 4.031 -1.123; H 1.150 2.210 1.340; H -0.023 3.452 0.956; H -0.510 2.868 -2.005; H -1.691 3.068 -0.702; H -1.660 1.582 -1.651"}}, "rates": {"method": "Transition-state theory for this one path, with no tunnelling or recrossing. It's capped where the step or its reverse would outrun the collisions of hard spheres 5 Å across. It's the forward rate alone, in the high-pressure limit, so a small molecule at a reactor's pressure can be far slower, and a surface far faster. The rates aren't checked against measurements, and an error of 10 kJ/mol changes one 8-fold at 300 °C. The methods share their entropies, whose error can be tenfold too, and isn't in the spread.", "200 °C": {"log10_of_the_rate_per_s": {"ωB97M-V": -18.1, "PBE0-D3(BJ)": -17.4, "r²SCAN-D4": -16.9, "ωB97M(2)": -18.2, "CCSD(T)": -18.1}, "spread_across_methods_in_powers_of_ten": 1.3, "in_ωB97M-V": {"set_by": "the saddle", "ΔH_kJ_per_mol": 283, "log10_of_the_prefactor_of_exp(−ΔH/RT)_per_s": 13.1}}, "300 °C": {"log10_of_the_rate_per_s": {"ωB97M-V": -12.6, "PBE0-D3(BJ)": -12.0, "r²SCAN-D4": -11.6, "ωB97M(2)": -12.7, "CCSD(T)": -12.6}, "spread_across_methods_in_powers_of_ten": 1.1, "in_ωB97M-V": {"set_by": "the saddle", "ΔH_kJ_per_mol": 283, "log10_of_the_prefactor_of_exp(−ΔH/RT)_per_s": 13.2}}, "400 °C": {"log10_of_the_rate_per_s": {"ωB97M-V": -8.7, "PBE0-D3(BJ)": -8.2, "r²SCAN-D4": -7.9, "ωB97M(2)": -8.8, "CCSD(T)": -8.7}, "spread_across_methods_in_powers_of_ten": 0.9, "in_ωB97M-V": {"set_by": "the saddle", "ΔH_kJ_per_mol": 283, "log10_of_the_prefactor_of_exp(−ΔH/RT)_per_s": 13.3}}}, "species": [{"species": "Al(NEtMe)3", "name": "tris(ethylmethylamido)aluminium", "formula": "C9H24AlN3", "spin": "singlet", "starts_relaxed": {"by the learned potential": 48, "by DFT, until clearly higher": 2}, "in_PBE0-D3(BJ)": {"bonds_to_the_centre": [{"ligand": "NEtMe", "count": 3, "distances_Å": {"Al–N": 1.78}, "bond_order": 0.85, "relaxed_force_constant_N_per_m": 369, "ligand's_intrinsic_charge_e": -0.39}], "angles_degrees": {"N–Al–N": [119, 120, 121]}, "centre's_charge_e": {"intrinsic": 1.17, "Bader": 2.43}, "dipole_moment_D": 0.04, "highest_filled_level_eV": -5.9, "orbital_gap_eV": 5.63, "zero_point_energy_kJ_per_mol": 873.5, "entropy_at_298_K_J_per_mol_K": 578, "strongest_harmonic_infrared_bands_[cm⁻¹,km/mol]": [[1044, 327], [1230, 206], [2961, 243], [2973, 302], [3121, 128]], "atoms_Å": "Al 0.000 0.000 0.000; C -3.598 -1.353 0.358; C -2.723 -0.556 -0.600; N -1.341 -0.981 -0.639; C -1.148 -2.278 -1.240; H -4.620 -0.969 0.355; H -3.210 -1.286 1.377; H -3.642 -2.408 0.084; H -2.758 0.497 -0.307; H -3.159 -0.610 -1.610; H -0.084 -2.503 -1.334; H -1.583 -2.317 -2.249; H -1.600 -3.095 -0.662; C 3.287 0.055 2.126; C 2.741 -0.226 0.734; N 1.418 -0.810 0.706; C 1.367 -2.152 1.233; H 3.401 -0.861 2.709; H 4.270 0.528 2.063; H 2.621 0.722 2.678; H 2.720 0.710 0.167; H 3.448 -0.885 0.205; H 2.064 -2.821 0.706; H 0.363 -2.567 1.122; H 1.616 -2.199 2.300; C 1.643 3.552 0.269; C 0.568 2.652 0.864; N -0.085 1.775 -0.083; C -0.887 2.471 -1.060; H 2.418 2.960 -0.222; H 2.114 4.151 1.051; H 1.230 4.242 -0.468; H 1.018 2.040 1.652; H -0.184 3.285 1.362; H -0.291 3.121 -1.712; H -1.651 3.103 -0.582; H -1.404 1.760 -1.707"}}, {"species": "Al(NHMe)(NEtMe)2", "name": "bis(ethylmethylamido)(methylamido)aluminium", "formula": "C7H20AlN3", "spin": "singlet", "starts_relaxed": {"by the learned potential": 40, "by DFT, until clearly higher": 2}, "in_PBE0-D3(BJ)": {"bonds_to_the_centre": [{"ligand": "NHMe", "count": 1, "distances_Å": {"Al–N": 1.775}, "bond_order": 0.88, "relaxed_force_constant_N_per_m": 375, "ligand's_intrinsic_charge_e": -0.4}, {"ligand": "NEtMe", "count": 2, "distances_Å": {"Al–N": 1.779}, "bond_order": 0.85, "relaxed_force_constant_N_per_m": 372, "ligand's_intrinsic_charge_e": -0.4}], "angles_degrees": {"N–Al–N": [119, 120, 121]}, "centre's_charge_e": {"intrinsic": 1.2, "Bader": 2.44}, "dipole_moment_D": 0.27, "highest_filled_level_eV": -5.86, "orbital_gap_eV": 5.57, "zero_point_energy_kJ_per_mol": 725.3, "entropy_at_298_K_J_per_mol_K": 530, "strongest_harmonic_infrared_bands_[cm⁻¹,km/mol]": [[1044, 209], [1227, 160], [1401, 129], [2962, 164], [2973, 206]], "atoms_Å": "Al 0.000 0.000 0.000; C -2.794 0.716 -0.369; N -1.527 0.849 0.316; H -3.148 1.670 -0.776; H -2.694 0.032 -1.214; H -3.589 0.318 0.274; H -1.570 1.539 1.049; C 1.746 -3.345 -1.077; C 1.073 -2.089 -1.613; N -0.014 -1.588 -0.802; C -1.163 -2.461 -0.771; H 2.580 -3.637 -1.720; H 1.054 -4.188 -1.035; H 2.133 -3.179 -0.069; H 1.826 -1.302 -1.714; H 0.711 -2.293 -2.634; H -1.975 -2.005 -0.200; H -0.949 -3.429 -0.301; H -1.544 -2.667 -1.782; C 3.887 0.376 -0.231; C 2.756 0.034 0.728; N 1.527 0.763 0.499; C 1.622 2.168 0.815; H 3.589 0.190 -1.265; H 4.182 1.424 -0.151; H 4.770 -0.230 -0.015; H 3.102 0.208 1.759; H 2.545 -1.037 0.659; H 0.654 2.655 0.680; H 2.338 2.701 0.178; H 1.934 2.327 1.858"}}, {"species": "C2H4", "name": "ethylene", "formula": "C2H4", "smiles": "C=C", "spin": "singlet"}], "run_times": ["search over shapes, conformers and spins, with the learned potential OrbMol-v2, 3 runs (6 to 37 atoms): 14 to 404 s each on 4 vCPUs (AMD EPYC).", "PBE0-D3(BJ) relaxations and vibrations, in the DFT code, 2 runs (31 to 37 atoms): 229 to 279 s each on 16 vCPUs (AMD EPYC).", "single points in four functionals, with PBE0's charges and bond orders, in the DFT code, 3 runs (31 to 37 atoms): 120 to 303 s each on 16 vCPUs (AMD EPYC).", "PBE0-D3(BJ) relaxations and vibrations, in the DFT code (6 atoms): 10 s on 4 vCPUs (AMD EPYC).", "single points in four functionals, with PBE0's charges and bond orders, in the DFT code (6 atoms): 17 s on 4 vCPUs (AMD EPYC).", "CCSD(T) in a triple-zeta basis, and MP2 in a quadruple-zeta one, in the DFT code, 3 runs (31 to 37 atoms): 42 to 61 s each on one H200.", "CCSD(T) in a triple-zeta basis, and MP2 in a quadruple-zeta one, in the DFT code (6 atoms): 5 s on 4 vCPUs (AMD EPYC).", "search for the saddle point, with the learned potential OrbMol-v2 (37 atoms): 2,408 s on 4 vCPUs (AMD EPYC).", "PBE0-D3(BJ) saddle search and vibrations, in the DFT code (37 atoms): 217 s on 16 vCPUs (AMD EPYC)."]}